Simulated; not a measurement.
{"formula": "Ba2InTeSe5", "space_group": "Cmc2_1", "property": "Bader charges", "method": {"name": "r²SCAN+rVV10, with Bader's analysis of the density", "program": "our DFT code", "known_error": "In our tests on over 100 crystals, our DFT code's and VASP's mean charges of an element differed by 0.01 e in the median, and by about 0.3 e at most, in perchlorates, where our DFT code's match a calculation with all the electrons."}, "notes": ["Sites are numbered by element in the order of the structure's list, and are given only where an element's atoms differ by 0.05 e or more.", "A Bader charge is not an oxidation state: in a salt it's usually smaller, and in an alloy it also counts how the atoms share the space.", "Our own script averages the atoms' charges, and gives any maximum of the density on a bond between two like atoms of a non-metal or metalloid to those atoms.", "Electrons between the atoms, as in an electride, count as an atom's unless the density has a maximum there.", "The values leave out spin–orbit coupling."], "structure": {"cell": {"a": 4.536, "b": 18.713, "c": 12.895}, "sites": [["Ba", "4a", 0, 0.106, 0], ["Ba", "4a", 0, 0.1345, 0.3819], ["In", "4a", 0, 0.4337, 0.2507], ["Te", "4a", 0, 0.221, 0.6563], ["Se", "4a", 0, 0.0502, 0.6415], ["Se", "4a", 0, 0.2811, 0.0465], ["Se", "4a", 0, 0.3122, 0.3482], ["Se", "4a", 0, 0.3571, 0.6895], ["Se", "4a", 0, 0.4877, 0.9148]], "relaxed_in": "r²SCAN+rVV10", "starting_structure": "a calculated one from the Alexandria database"}, "values": {"mean_charges_e": {"Ba": 1.47, "In": 1.09, "Te": 0.63, "Se": -0.93}, "charges_of_unlike_sites_e": {"Se1": -0.89, "Se2": -0.68, "Se3": -1.03, "Se4": -0.91, "Se5": -1.13}, "mean_basin_volumes_Å3": {"Ba": 27.3, "In": 20.4, "Te": 26.3, "Se": 34.5}}, "ground_state": {"method": "r²SCAN+rVV10", "program": "our DFT code", "energy_above_hull_meV_per_atom": 45, "magnetic_order": "none"}, "run_times": {"this_property": ["Our DFT code, r²SCAN+rVV10 single point with Bader charges (18 atoms, 180 k-points): 51 s on 16 vCPUs (Intel Xeon)."]}}